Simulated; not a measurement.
{"formula": "SrYAgS3", "space_group": "C2/m", "property": "effective masses", "method": {"name": "r²SCAN without spin–orbit coupling or phonons, as the bare bands' conductivity masses, averaged over each edge's carriers at 300 K", "program": "The DFT code and BoltzTraP2 26.3.1", "known_error": "In our tests against HSE06 with spin–orbit coupling, r²SCAN's mean masses were 8% off for the electrons of 12 semiconductors and 13% off for the holes of nine, which were mostly too light."}, "notes": ["A carrier's mass is the harmonic mean over directions.", "The distance to the next band is the least at one k-point, among the states within 0.1 eV of the edge.", "Coordinates of k are in the reciprocal axes of the conventional cell.", "The remaining notes are on the crystal's structure and ground state.", "r²SCAN puts Cu's and Ag's filled d levels too high, so such a compound's gap is typically 0.6 to 1.1 eV too narrow, and can close."], "structure": {"cell": {"a": 17.332, "b": 3.971, "c": 8.362, "beta": 103.61}, "sites": [["Ag", "4i", 0.021, 0, 0.7119], ["Sr", "4i", 0.3668, 0, 0.9297], ["Y", "4i", 0.3354, 0, 0.4137], ["S", "2a", 0, 0, 0], ["S", "2d", 0, 0.5, 0.5], ["S", "4i", 0.1724, 0, 0.3614], ["S", "4i", 0.1802, 0, 0.819]], "relaxed_in": "r²SCAN", "starting_structure": "a calculated one, made by putting other elements into a structure from the Materials Project or the Crystallography Open Database and relaxing it with the learned potential PET-OMat"}, "values": {"electron_mass_mₑ": 0.46, "electron_masses_by_direction_mₑ": {"along b": 0.35, "along c": 0.37, "normal to the bc plane": 1.1}, "electron_density_of_states_mass_mₑ": 0.51, "effective_density_of_conduction_states_at_300_K_per_cm3": 9.1e+18, "conduction_bottom_at": "zone-boundary point k = (1, 0, 0)", "distance_to_the_next_conduction_band_eV": 0.68, "hole_mass_mₑ": 0.67, "hole_masses_by_direction_mₑ": {"along b": 0.33, "along c": 0.69, "normal to the bc plane": 29}, "hole_density_of_states_mass_mₑ": 1.3, "effective_density_of_valence_states_at_300_K_per_cm3": 3.6e+19, "valence_top_at": "Γ", "distance_to_the_next_valence_band_eV": 0.56}, "ground_state": {"method": "r²SCAN", "program": "dft", "energy_above_hull_meV_per_atom": 4, "magnetic_order": "none"}, "run_times": {"this_property": ["r²SCAN single point with band energies, 6 runs (12 atoms, 36 k-points): from 9 s (bands at 153 k-points) to 14 s (bands at 320 k-points) on 16 vCPUs (AMD EPYC), summing to 65 s.", "BoltzTraP2, band interpolation and Boltzmann transport (12 atoms, 3 bands, 583 irreducible k-points): 24 s on 4 vCPUs (AMD EPYC).", "Together these used 19 vCPU-minutes."]}}